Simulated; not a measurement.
{"formula": "Ca2ZnAsP", "space_group": "P2_1/m", "property": "band gap under pressure", "method": {"name": "r²SCAN, from cells of slightly less and more volume with the shape and atoms relaxed, at 0 K", "program": "dft", "known_error": "In our tests of r²SCAN on nine mostly stiff crystals without moments, the gap's dE/d ln V was on average 1.0 eV from the measured one and its dE/dP 7 meV per GPa, though a soft crystal's error per GPa can be many times that."}, "caution": "The crystal's structure or ground state is in some doubt; see the notes after the results.", "values": {"gap_slope_with_pressure_meV_per_GPa": -36.7, "gap_slope_with_log_volume_eV": 2.06, "least_direct_gap_slope_with_log_volume_eV": 2.06, "hydrostatic_bulk_modulus_GPa": 56.0}, "structure": {"cell": {"a": 6.34, "b": 4.231, "c": 8.609, "beta": 93.41}, "sites": [["Ca", "2e", 0.1638, 0.25, 0.3515], ["Ca", "2e", 0.2445, 0.25, 0.9147], ["Zn", "2e", 0.512, 0.25, 0.6413], ["As", "2e", 0.7102, 0.25, 0.3816], ["P", "2e", 0.7599, 0.25, 0.8625]], "relaxed_in": "r²SCAN", "starting_structure": "a calculated one from the Alexandria database"}, "ground_state": {"method": "r²SCAN", "program": "dft", "energy_above_hull_meV_per_atom": 56, "band_gap_eV": 0.79, "magnetic_order": "none"}, "notes_on_the_results": {"notes": ["With 2% less and more volume (steps of 0.02 in ln V), and the shape and atoms relaxed, the pressure changes by +1.17 and −1.07 GPa, which is a bulk modulus of 56.0 GPa. Each 1% of volume changes a by 0.32%, b by 0.30% and c by 0.39%, and the angles too.", "The r²SCAN gap changes by −42 meV when squeezed and by +40 meV when stretched, so dE/d ln V is 2.06 eV and dE/dP is −36.7 meV per GPa.", "The gap stays direct, so the least direct gap has nearly the same slope.", "The remaining notes are on the crystal's structure and ground state.", "The crystal's relaxation moved far from the starting structure.", "At its size, the gap in r²SCAN is typically 20 to 40% too narrow, by our tests, and can be under half the real one."]}, "run_times": {"this_property": ["r²SCAN relaxation in a fixed cell, 7 runs (10 atoms, 180 k-points): from 15 s (3 steps) to 22 s (4 steps) on 16 vCPUs (Intel Xeon), summing to 2.1 min.", "r²SCAN single point with band energies, 2 runs (10 atoms, 96 k-points, bands at 66 k-points): 32 s each on 4 vCPUs (Intel Xeon).", "r²SCAN single point with band energies (10 atoms, 96 k-points, bands at 66 k-points): 12 s on 16 vCPUs (Intel Xeon).", "Together these used 42 vCPU-minutes."]}}